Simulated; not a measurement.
{"formula": "Hf2ON2", "space_group": "P1", "property": "elastic stiffness", "method": {"name": "r²SCAN, from the stresses under strains of about 1% with the atoms relaxed, at 0 K", "program": "dft", "known_error": "In our tests of r²SCAN on semiconductors and insulators without moments, the bulk modulus was typically 6% from the measured one (167 crystals), and the shear modulus 4%, mostly too high (57)."}, "notes": ["The constants are the independent ones, in Voigt's notation, with x along a and y in the plane of a and b.", "The first three moduli are a polycrystal's, as Hill's means of Reuss's and Voigt's bounds, and they give the sound speeds and the Debye temperature. The hydrostatic bulk modulus is a single crystal's, in the limit of zero pressure. The minimum conductivity is Cahill's estimate of what vibrations alone would carry in the same solid fully disordered, at high temperature, and isn't the crystal's.", "An elastically stable crystal can still have unstable vibrations.", "The values leave out spin–orbit coupling.", "The remaining notes are on the crystal's structure and ground state.", "The gap in r²SCAN is typically 20 to 30% too narrow, by our tests."], "structure": {"cell": {"a": 8.7, "b": 8.702, "c": 8.703, "alpha": 109.52, "beta": 109.36, "gamma": 109.45}, "sites": [["Hf", "1a", 0, 0, 0], ["Hf", "1a", 0.0058, 0.5064, 0.5041], ["Hf", "1a", 0.0449, 0.2821, 0.8274], ["Hf", "1a", 0.2334, 0.2582, 0.548], ["Hf", "1a", 0.2487, 0.0335, 0.7781], ["Hf", "1a", 0.2544, 0.5417, 0.3023], ["Hf", "1a", 0.2888, 0.8242, 0.0372], ["Hf", "1a", 0.4664, 0.7825, 0.75], ["Hf", "1a", 0.5027, 0.0713, 0.5673], ["Hf", "1a", 0.5104, 0.5772, 0.0725], ["Hf", "1a", 0.548, 0.2901, 0.3308], ["Hf", "1a", 0.7249, 0.7592, 0.5415], ["Hf", "1a", 0.7411, 0.0271, 0.2806], ["Hf", "1a", 0.7587, 0.5492, 0.7838], ["Hf", "1a", 0.8023, 0.3247, 0.0518], ["Hf", "1a", 0.9779, 0.7901, 0.2601], ["O", "1a", 0.2495, 0.574, 0.0541], ["O", "1a", 0.2942, 0.0889, 0.0642], ["O", "1a", 0.4768, 0.4861, 0.2705], ["O", "1a", 0.5314, 0.0781, 0.835], ["O", "1a", 0.7075, 0.519, 0.0121], ["O", "1a", 0.7924, 0.2987, 0.7786], ["O", "1a", 0.9785, 0.274, 0.5646], ["O", "1a", 0.9993, 0.0576, 0.2611], ["N", "1a", 0.0199, 0.2672, 0.063], ["N", "1a", 0.0278, 0.5835, 0.2998], ["N", "1a", 0.0315, 0.7666, 0.0316], ["N", "1a", 0.2119, 0.771, 0.7583], ["N", "1a", 0.2237, 0.9921, 0.5167], ["N", "1a", 0.2646, 0.5023, 0.5278], ["N", "1a", 0.3023, 0.3138, 0.8255], ["N", "1a", 0.4875, 0.3141, 0.5552], ["N", "1a", 0.4949, 0.8102, 0.516], ["N", "1a", 0.5171, 0.0283, 0.322], ["N", "1a", 0.5284, 0.7952, 0.0162], ["N", "1a", 0.7245, 0.7801, 0.8078], ["N", "1a", 0.7455, 0.2608, 0.241], ["N", "1a", 0.769, 0.8071, 0.3315], ["N", "1a", 0.7986, 0.5495, 0.5601], ["N", "1a", 0.9865, 0.0056, 0.7465]], "relaxed_in": "r²SCAN", "starting_structure": "a calculated one from the Materials Project"}, "values": {"bulk_modulus_GPa": 226, "shear_modulus_GPa": 108, "young_modulus_GPa": 280, "poisson_ratio": 0.29, "elastically_stable": true, "elastic_constants_GPa": {"C11": 382, "C12": 150, "C13": 152, "C22": 371, "C23": 153, "C33": 372, "C44": 110, "C55": 104, "C66": 106, "C14": -1.6, "C15": -0.6, "C16": 2.0, "C24": -0.5, "C25": -2.0, "C26": -6.4, "C34": -0.1, "C35": -0.4, "C36": 7.0, "C45": 6.8, "C46": 0.0, "C56": 0.0}, "density_g_per_cm3": 10.5, "hydrostatic_bulk_modulus_GPa": 226, "bulk_modulus_bounds_GPa": [226, 226], "shear_modulus_bounds_GPa": [108, 109], "universal_anisotropy_index": 0.02, "bulk_over_shear_modulus": 2.09, "young_moduli_along_x_y_z_GPa": [295, 283, 283], "linear_compressibilities_along_x_y_z_per_TPa": [1.44, 1.5, 1.48], "longitudinal_sound_speed_km_per_s": 5.94, "transverse_sound_speed_km_per_s": 3.21, "mean_sound_speed_km_per_s": 3.59, "debye_temperature_K": 458, "minimum_lattice_thermal_conductivity_W_per_m_K": 1.3}, "ground_state": {"method": "r²SCAN", "program": "dft", "energy_above_hull_meV_per_atom": 0, "magnetic_order": "none"}, "run_times": {"this_property": ["r²SCAN relaxation in a fixed cell for the elastic constants, 13 runs (40 atoms, 48 k-points): from 47 s (3 steps) to 3.4 min (4 steps) on 16 vCPUs, summing to 27 min."]}}